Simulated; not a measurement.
{"material": "amorphous Nd₂O₃ on monolayer MoSe₂", "family": "amorphous insulators on monolayer channels", "design": {"channel": "MoSe2", "host": "Nd", "guest": null, "share": 0.4, "nitrogen": 0}, "what": "one periodic stack of partly crystallised Nd₂O₃ and monolayer MoSe₂, with two interfaces", "formula": "Mo12Nd44H8O70Se24", "method": "A stack is periodic, with one perfect trigonal prismatic sheet of 12 formula units between the two faces of a film of the insulator. The film was melted and quenched alone by the learned potential PET-MAD, with every mass set to 25 u, and four hydrogens on each face, which extra anions balance (two H₂O in an oxide). Restraints kept it within 21 Å, the anions apart, and each hydrogen on an anion near its face. That potential, with D3's dispersion, laid the sheet on the film and set the stack's height. Then r²SCAN+rVV10 relaxed its atoms for up to about eight steps at Γ, and r²SCAN at one other k-point lined up the sheet and the film's middle by the potentials at their atoms. The insulator's edges are medians over 6 cells of the glass alone, which PET-MAD quenched and r²SCAN relaxed. They are from PBE0 with 1/ε∞ of exact exchange, in one snapshot of PET-MAD's zero-point and 300 K vibrations. The sheet is cut from the 2H crystal, as r²SCAN+rVV10 relaxes that. Its edges are the free sheet's in HSE06, each moved as spin–orbit coupling moves r²SCAN's. The code is our DFT code, but for the crystal, the spin–orbit shifts and the glass's ε∞, which are VASP's.", "check_against_measurements": {"summary": "This method failed its check, against 20 barriers for holes by photoemission on MoS₂ and WS₂ of one or more layers. A change of insulator was 1.31 eV off (root mean square), where 0.5 was allowed and predicting no change gives 1.28. The values were 1.0 eV off, and the worst, one each of TiO₂ and ZnO, 2.5 eV. Three changes of channel on silica were 0.95 eV off, against 0.57. Six conduction edges by internal photoemission were from 0.4 eV too low to 1.4 eV too high. These figures are from before hydrogen was tethered to the anions in the melt. The channel's gap, which the barrier for electrons subtracts, is unchecked, as are the density, the permittivity and the bonds.", "properties": {}}, "known_limit": "Where our DFT code holds a lanthanide's 4f shell in the core, it uses pslibrary's PAW files with an added f projector. That projector was set by agreement with VASP, so a repeat in VASP isn't wholly independent.", "caveats": ["The barriers rest on the dipoles of the film's faces, which the potential and the assumed amount of hydrogen set, and the standard errors leave that out. The potential feels no long-range field, and nothing keeps a film unpolarised. So a stack's barriers are for the film's middle, between faces whose own can differ by 2 eV. An insulator that is grown on a sheet may meet it quite differently, and its screening of the sheet's gap isn't included.", "A stack has a gap if r²SCAN gives it over 0.3 eV at its one k-point. The others are averaged in, and the mean is unsound if they are the majority.", "The learned potential treated Nd as La. DFT has Nd with its 4f shell in the core, so the edges leave out any 4f levels.", "By our own rule, a cell is partly crystallised if its cations' strongest Bragg peak is over half a perfect crystal's. Glassy ones have 0.15 to 0.4 of it, and some lie between.", "The hybrid's gaps of these glasses can miss those of real films by about 2 eV either way. Silica's is 9.9 eV against a measured 8.9 (Afanas'ev and Stesmans, 2000).", "The quick quench leaves defects in some films, such as molecules of water, or silicon with under four anions."], "caution": "Some of these results are doubtful; see the notes after them.", "this_stack": {"electron_barrier_ev": 3.646, "hole_barrier_ev": -0.493, "r2scan_gap_at_one_k_point_ev": 0.173}, "mean_of_all_stacks": {"electron_barrier_ev": 3.216, "hole_barrier_ev": -0.063, "percent_with_a_gap": 87.5}, "partly_crystallised": true, "strongest_bragg_peak_of_the_cations": 0.609, "closest_pair_across_without_hydrogen": {"atoms": "Se–O", "angstrom": 3.13}, "hydrogens_on_no_anion": 0, "oxygens_with_two_or_more_hydrogens": 0, "quench_ps": 15.0, "structure_from_learned_potential": {"lattice_angstrom": [[11.46, 0.0, 0.0], [-5.73, 9.924, 0.0], [0.0, 0.0, 25.146]], "sites_fractional": [["Mo", 0.1734, 0.6723, 0.0556], ["Se", 0.8404, 0.3425, 0.9911], ["Se", 0.8389, 0.3372, 0.1215], ["Mo", 0.3407, 0.0046, 0.0522], ["Se", 0.0022, 0.6682, 0.9923], ["Se", 0.0071, 0.675, 0.1217], ["Mo", 0.1738, 0.1739, 0.0522], ["Se", 0.8394, 0.8391, 0.9886], ["Se", 0.8425, 0.8431, 0.1193], ["Mo", 0.3393, 0.5049, 0.0545], ["Se", 0.0055, 0.1742, 0.9874], ["Se", 0.0085, 0.1718, 0.1192], ["Mo", 0.5054, 0.8392, 0.0542], ["Se", 0.1725, 0.506, 0.989], ["Se", 0.1737, 0.5058, 0.1211], ["Mo", 0.5057, 0.3382, 0.0537], ["Se", 0.1726, 0.0042, 0.9869], ["Se", 0.1759, 0.008, 0.1162], ["Mo", 0.6727, 0.6728, 0.055], ["Se", 0.3413, 0.3412, 0.9872], ["Se", 0.3385, 0.3368, 0.1194], ["Mo", 0.8402, 0.0073, 0.0536], ["Se", 0.5057, 0.6718, 0.9892], ["Se", 0.5046, 0.6728, 0.1199], ["Mo", 0.6725, 0.1714, 0.0543], ["Se", 0.338, 0.8355, 0.9876], ["Se", 0.3397, 0.8412, 0.1202], ["Mo", 0.8375, 0.5054, 0.057], ["Se", 0.5085, 0.1733, 0.9868], ["Se", 0.5038, 0.169, 0.1183], ["Mo", 0.0063, 0.8396, 0.0541], ["Se", 0.6739, 0.5067, 0.9893], ["Se", 0.6697, 0.5043, 0.1208], ["Mo", 0.0074, 0.3394, 0.0551], ["Se", 0.6725, 0.0053, 0.9883], ["Se", 0.6726, 0.0052, 0.1197], ["Nd", 0.1379, 0.7537, 0.4883], ["O", 0.088, 0.4153, 0.5812], ["Nd", 0.8617, 0.3515, 0.5758], ["Nd", 0.7247, 0.4654, 0.47], ["O", 0.1183, 0.0614, 0.5607], ["O", 0.6263, 0.8553, 0.7036], ["Nd", 0.7323, 0.5246, 0.2839], ["O", 0.5793, 0.9153, 0.288], ["O", 0.3372, 0.4561, 0.6482], ["O", 0.4987, 0.4729, 0.3021], ["Nd", 0.6608, 0.9405, 0.611], ["O", 0.5052, 0.9415, 0.4387], ["Nd", 0.5257, 0.6095, 0.6965], ["Nd", 0.5101, 0.6912, 0.2841], ["O", 0.4004, 0.0902, 0.6836], ["Nd", 0.1734, 0.8252, 0.2885], ["O", 0.6236, 0.1517, 0.3558], ["O", 0.2587, 0.4246, 0.4159], ["Nd", 0.0893, 0.2053, 0.3716], ["O", 0.7215, 0.4575, 0.559], ["Nd", 0.1291, 0.4048, 0.4885], ["O", 0.7215, 0.4191, 0.8279], ["O", 0.9401, 0.7269, 0.2934], ["Nd", 0.0453, 0.3936, 0.2622], ["O", 0.2029, 0.8212, 0.3803], ["Nd", 0.5269, 0.7508, 0.4821], ["O", 0.1004, 0.4038, 0.8428], ["O", 0.4117, 0.2234, 0.581], ["O", 0.829, 0.2202, 0.8751], ["O", 0.2835, 0.6727, 0.6963], ["O", 0.4145, 0.1354, 0.8228], ["Nd", 0.4992, 0.4817, 0.5689], ["Nd", 0.4319, 0.9115, 0.7102], ["O", 0.024, 0.5305, 0.4466], ["Nd", 0.6385, 0.1835, 0.816], ["Nd", 0.5587, 0.0964, 0.5096], ["O", 0.0559, 0.4059, 0.3499], ["Nd", 0.3324, 0.2304, 0.2752], ["Nd", 0.2967, 0.1687, 0.7522], ["O", 0.3769, 0.0452, 0.2953], ["O", 0.282, 0.3612, 0.5365], ["O", 0.8705, 0.4634, 0.6551], ["O", 0.5025, 0.3852, 0.7386], ["Nd", 0.8755, 0.2553, 0.7069], ["O", 0.9379, 0.7551, 0.6823], ["O", 0.8215, 0.8533, 0.6004], ["Nd", 0.901, 0.961, 0.5134], ["O", 0.8276, 0.3713, 0.2883], ["O", 0.0691, 0.2386, 0.7387], ["O", 0.2856, 0.6522, 0.5002], ["O", 0.7303, 0.7932, 0.3265], ["O", 0.7328, 0.5251, 0.3776], ["O", 0.1206, 0.0134, 0.844], ["O", 0.7036, 0.658, 0.7719], ["O", 0.9279, 0.7517, 0.4903], ["Nd", 0.2525, 0.99, 0.6074], ["O", 0.8908, 0.9378, 0.7868], ["Nd", 0.4038, 0.0588, 0.3877], ["O", 0.7752, 0.2853, 0.4863], ["O", 0.8581, 0.1392, 0.2415], ["O", 0.0622, 0.1628, 0.4666], ["O", 0.5639, 0.304, 0.2362], ["O", 0.6756, 0.2547, 0.7285], ["O", 0.1125, 0.7346, 0.5851], ["O", 0.4196, 0.8873, 0.6158], ["O", 0.1486, 0.0756, 0.6736], ["O", 0.5122, 0.2562, 0.457], ["O", 0.0056, 0.4621, 0.7535], ["Nd", 0.9038, 0.7789, 0.8346], ["O", 0.1621, 0.2848, 0.2795], ["Nd", 0.7554, 0.5059, 0.7352], ["O", 0.6491, 0.5394, 0.6487], ["O", 0.5678, 0.5538, 0.4806], ["Nd", 0.2777, 0.1796, 0.4941], ["Nd", 0.8665, 0.6738, 0.5984], ["Nd", 0.2226, 0.4672, 0.7658], ["O", 0.3219, 0.2196, 0.3683], ["Nd", 0.9998, 0.1683, 0.8255], ["Nd", 0.9569, 0.4808, 0.8455], ["Nd", 0.8424, 0.3332, 0.3831], ["O", 0.864, 0.1485, 0.3727], ["O", 0.9546, 0.6507, 0.7867], ["Nd", 0.649, 0.8514, 0.7972], ["Nd", 0.6701, 0.9511, 0.3767], ["O", 0.6827, 0.9643, 0.5228], ["Nd", 0.0757, 0.6687, 0.709], ["O", 0.1317, 0.9985, 0.2404], ["O", 0.5078, 0.6943, 0.5776], ["O", 0.7931, 0.1145, 0.7799], ["Nd", 0.6312, 0.1341, 0.2673], ["O", 0.4629, 0.6764, 0.3766], ["Nd", 0.295, 0.9138, 0.8401], ["Nd", 0.4669, 0.4583, 0.3936], ["O", 0.6649, 0.1645, 0.6012], ["Nd", 0.229, 0.6143, 0.3796], ["Nd", 0.5163, 0.4699, 0.8266], ["Nd", 0.5736, 0.2827, 0.6483], ["Nd", 0.8955, 0.9233, 0.2659], ["Nd", 0.8792, 0.7778, 0.3886], ["O", 0.699, 0.7012, 0.229], ["O", 0.2223, 0.6389, 0.287], ["Nd", 0.9231, 0.9488, 0.6901], ["O", 0.7596, 0.8544, 0.4387], ["O", 0.4942, 0.9317, 0.8066], ["O", 0.4521, 0.6167, 0.7859], ["O", 0.0888, 0.7197, 0.8769], ["Nd", 0.1512, 0.2532, 0.6188], ["Nd", 0.2862, 0.6472, 0.6002], ["O", 0.3034, 0.9867, 0.5052], ["O", 0.9024, 0.129, 0.6367], ["O", 0.2915, 0.3245, 0.811], ["O", 0.6761, 0.7151, 0.8728], ["O", 0.2347, 0.8728, 0.7557], ["O", 0.0094, 0.9803, 0.3439], ["H", 0.8577, 0.1309, 0.2033], ["H", 0.5696, 0.316, 0.1982], ["H", 0.685, 0.6817, 0.1916], ["H", 0.1447, 0.9964, 0.2024], ["H", 0.8288, 0.2237, 0.9133], ["H", 0.1015, 0.7216, 0.9149], ["H", 0.6597, 0.7268, 0.9094], ["H", 0.1773, 0.0688, 0.8725]]}, "structure_after_r2scan": {"lattice_angstrom": [[11.46, 0.0, 0.0], [-5.73, 9.924, 0.0], [0.0, 0.0, 25.146]], "sites_fractional": [["Mo", 0.1521, 0.6945, 0.0518], ["Se", 0.8197, 0.3638, 0.9859], ["Se", 0.8191, 0.3606, 0.1182], ["Mo", 0.3194, 0.0278, 0.0501], ["Se", 0.9828, 0.6943, 0.9871], ["Se", 0.986, 0.6955, 0.1185], ["Mo", 0.1536, 0.1958, 0.0501], ["Se", 0.8202, 0.8631, 0.9861], ["Se", 0.8203, 0.8637, 0.118], ["Mo", 0.3191, 0.5279, 0.0513], ["Se", 0.9857, 0.1958, 0.9847], ["Se", 0.9885, 0.196, 0.1169], ["Mo", 0.4864, 0.8618, 0.0515], ["Se", 0.1522, 0.5281, 0.9852], ["Se", 0.1527, 0.528, 0.1178], ["Mo", 0.4848, 0.3608, 0.0505], ["Se", 0.1519, 0.0272, 0.9842], ["Se", 0.1547, 0.0306, 0.1159], ["Mo", 0.6528, 0.6952, 0.0519], ["Se", 0.3197, 0.3627, 0.984], ["Se", 0.319, 0.3607, 0.1171], ["Mo", 0.8195, 0.0297, 0.0515], ["Se", 0.4865, 0.695, 0.9855], ["Se", 0.4855, 0.6948, 0.1178], ["Mo", 0.653, 0.1949, 0.0512], ["Se", 0.3194, 0.8603, 0.9849], ["Se", 0.3193, 0.8624, 0.1173], ["Mo", 0.8184, 0.5278, 0.0525], ["Se", 0.4869, 0.195, 0.9842], ["Se", 0.4846, 0.1936, 0.1161], ["Mo", 0.9863, 0.8626, 0.0519], ["Se", 0.6531, 0.5287, 0.9854], ["Se", 0.6499, 0.5255, 0.1173], ["Mo", 0.9861, 0.362, 0.0515], ["Se", 0.6527, 0.0282, 0.9851], ["Se", 0.6523, 0.0287, 0.1178], ["Nd", 0.1452, 0.7471, 0.4935], ["O", 0.0892, 0.4092, 0.5863], ["Nd", 0.8724, 0.3637, 0.5662], ["Nd", 0.7005, 0.4272, 0.471], ["O", 0.1232, 0.0545, 0.5655], ["O", 0.6239, 0.8488, 0.6996], ["Nd", 0.7348, 0.5085, 0.2973], ["O", 0.5922, 0.9077, 0.2935], ["O", 0.3298, 0.4495, 0.6594], ["O", 0.4998, 0.4536, 0.3085], ["Nd", 0.684, 0.9446, 0.6138], ["O", 0.505, 0.9194, 0.4462], ["Nd", 0.539, 0.6119, 0.6892], ["Nd", 0.5331, 0.6826, 0.2938], ["O", 0.422, 0.0945, 0.6802], ["Nd", 0.1784, 0.8107, 0.3061], ["O", 0.6245, 0.1337, 0.3716], ["O", 0.266, 0.4095, 0.4233], ["Nd", 0.0915, 0.1897, 0.3794], ["O", 0.7258, 0.4545, 0.558], ["Nd", 0.1393, 0.3959, 0.4946], ["O", 0.7289, 0.4249, 0.8216], ["O", 0.9436, 0.7127, 0.3005], ["Nd", 0.0389, 0.3807, 0.2816], ["O", 0.2052, 0.7943, 0.3952], ["Nd", 0.5366, 0.7409, 0.4887], ["O", 0.1093, 0.4023, 0.8331], ["O", 0.4273, 0.2112, 0.5763], ["O", 0.8293, 0.2326, 0.8666], ["O", 0.2939, 0.6764, 0.689], ["O", 0.414, 0.1253, 0.819], ["Nd", 0.5078, 0.4699, 0.5683], ["Nd", 0.4395, 0.9061, 0.702], ["O", 0.0011, 0.497, 0.4685], ["Nd", 0.6421, 0.1868, 0.8057], ["Nd", 0.5491, 0.0583, 0.5224], ["O", 0.0627, 0.3921, 0.3688], ["Nd", 0.3318, 0.2101, 0.2874], ["Nd", 0.3185, 0.1748, 0.7452], ["O", 0.3779, 0.0289, 0.3094], ["O", 0.2868, 0.3541, 0.5446], ["O", 0.8787, 0.4687, 0.6484], ["O", 0.5213, 0.3883, 0.7338], ["Nd", 0.8827, 0.2607, 0.696], ["O", 0.9411, 0.7475, 0.6788], ["O", 0.8229, 0.8437, 0.6012], ["Nd", 0.9076, 0.9569, 0.5189], ["O", 0.8252, 0.3635, 0.3078], ["O", 0.0763, 0.2427, 0.727], ["O", 0.2896, 0.6411, 0.4989], ["O", 0.7337, 0.7761, 0.3354], ["O", 0.7347, 0.5232, 0.3867], ["O", 0.1279, 0.0066, 0.8301], ["O", 0.7145, 0.6655, 0.7648], ["O", 0.9478, 0.7692, 0.4957], ["Nd", 0.2623, 0.9918, 0.61], ["O", 0.8894, 0.9396, 0.7795], ["Nd", 0.4069, 0.045, 0.4019], ["O", 0.7431, 0.2507, 0.4879], ["O", 0.8439, 0.1959, 0.2322], ["O", 0.058, 0.1611, 0.4734], ["O", 0.5648, 0.2836, 0.2459], ["O", 0.6954, 0.2727, 0.7235], ["O", 0.1256, 0.7337, 0.5903], ["O", 0.4453, 0.9021, 0.6035], ["O", 0.1635, 0.0732, 0.6742], ["O", 0.492, 0.258, 0.4541], ["O", 0.019, 0.4635, 0.7433], ["Nd", 0.908, 0.7796, 0.8227], ["O", 0.1488, 0.2546, 0.2876], ["Nd", 0.7695, 0.5127, 0.7282], ["O", 0.656, 0.53, 0.6449], ["O", 0.5717, 0.5462, 0.4834], ["Nd", 0.2751, 0.172, 0.499], ["Nd", 0.8728, 0.67, 0.5956], ["Nd", 0.2344, 0.4663, 0.754], ["O", 0.3104, 0.2006, 0.3756], ["Nd", 0.0025, 0.1725, 0.8108], ["Nd", 0.9658, 0.4826, 0.8314], ["Nd", 0.8442, 0.3043, 0.3971], ["O", 0.8654, 0.1294, 0.3652], ["O", 0.9706, 0.6546, 0.7785], ["Nd", 0.6515, 0.8479, 0.789], ["Nd", 0.67, 0.9376, 0.3831], ["O", 0.688, 0.9537, 0.5263], ["Nd", 0.0836, 0.6644, 0.6974], ["O", 0.1459, 0.9774, 0.2458], ["O", 0.5108, 0.6746, 0.583], ["O", 0.8006, 0.1234, 0.7706], ["Nd", 0.6346, 0.1279, 0.2834], ["O", 0.4706, 0.6651, 0.3819], ["Nd", 0.2909, 0.9008, 0.8237], ["Nd", 0.4655, 0.4385, 0.3999], ["O", 0.7031, 0.1742, 0.607], ["Nd", 0.2456, 0.6034, 0.3901], ["Nd", 0.5296, 0.4768, 0.8156], ["Nd", 0.5949, 0.2836, 0.6434], ["Nd", 0.9143, 0.8908, 0.2796], ["Nd", 0.8727, 0.7612, 0.4032], ["O", 0.7127, 0.6855, 0.236], ["O", 0.2083, 0.6217, 0.2983], ["Nd", 0.938, 0.9446, 0.687], ["O", 0.7599, 0.8472, 0.4455], ["O", 0.4989, 0.9306, 0.7965], ["O", 0.4622, 0.6199, 0.777], ["O", 0.0981, 0.7088, 0.8728], ["Nd", 0.1526, 0.2486, 0.6238], ["Nd", 0.2938, 0.6338, 0.5994], ["O", 0.3079, 0.9803, 0.5003], ["O", 0.9116, 0.11, 0.6363], ["O", 0.3024, 0.3273, 0.8016], ["O", 0.6907, 0.7179, 0.8662], ["O", 0.2405, 0.8701, 0.7405], ["O", 0.0209, 0.9576, 0.357], ["H", 0.8598, 0.1365, 0.2102], ["H", 0.5756, 0.297, 0.2081], ["H", 0.6976, 0.6617, 0.1989], ["H", 0.164, 0.9729, 0.2087], ["H", 0.8308, 0.2441, 0.9045], ["H", 0.1213, 0.709, 0.9096], ["H", 0.6772, 0.7341, 0.9026], ["H", 0.2078, 0.0765, 0.8478]]}, "definitions": "The barrier for holes is the channel's valence edge less the insulator's, and that for electrons is the insulator's conduction edge less the channel's. By our own rule, the glass's valence edge passes over one filled level for every 20 anions, which in oxides usually puts it 0.2 to 0.7 eV under the highest, and with nitrogen can put it further. Its conduction edge passes over up to as many empty levels that are spread over fewer than ten atoms.", "notes_on_the_results": {"caveats": ["Half or more of this design's stacks partly crystallised, so its mean barriers aren't those of a wholly amorphous insulator."]}, "run_times": ["r²SCAN and HSE06 on the channel in our DFT code, 2 runs (3 to 12 atoms): 10 to 58 s each on 16 vCPUs (AMD EPYC).", "melt, quench and vibrations of the glass with PET-MAD, 6 runs (95 atoms): 1,860 to 2,078 s each on 4 vCPUs (AMD EPYC).", "r²SCAN relaxation of the glass in our DFT code, 6 runs (95 atoms): 143 to 691 s each on 16 vCPUs (AMD EPYC, Intel Xeon).", "levels of the glass in our DFT code, once with HSE06 and twice with dielectric-dependent PBE0, 6 runs (95 atoms): 255 to 420 s each on 16 vCPUs (AMD EPYC, Intel Xeon).", "melt and quench of the film with PET-MAD, 16 runs (122 atoms): 848 to 1,740 s each on 4 vCPUs (AMD EPYC, Intel Xeon).", "relaxation of the sheet on the film with PET-MAD and D3, 16 runs (158 atoms): 372 to 625 s each on 4 vCPUs (AMD EPYC).", "r²SCAN+rVV10 relaxation of the stack in our DFT code, 16 runs (158 atoms): 96 to 203 s each on 16 vCPUs (AMD EPYC, Intel Xeon)."]}